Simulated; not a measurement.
{"formula": "LaCuIn", "space_group": "P-62m", "property": "phonon spectrum", "method": {"name": "harmonic phonons by finite displacements in r²SCAN", "program": "The DFT code for the forces and phonopy 4.13 for the interpolation, with our own scripts for the force constants and sums", "known_error": "In our tests on crystals that r²SCAN makes metals without moments, the entropy at 298 K was typically 2% from the measured one and at worst 13% too low (13 crystals), the highest optical frequency at Γ, without any longitudinal shift, typically 4% and at worst 14% (14), and the zone's boundary wasn't tested."}, "notes": ["The force constants are from frozen waves at 6 distinct wavevectors, on a superlattice that is at least 15 Å across.", "The electrons are smeared by 0.15 eV, which weakens any anomaly that comes from the Fermi surface.", "The sums over the modes are given whether or not the crystal survives to each temperature, and leave out anharmonicity, thermal expansion and the electrons' part.", "The k-points can move a metal's low modes far: in our tests a denser mesh raised one by half in one metal, and made a large imaginary one real in another.", "An instability that the Fermi surface causes between the calculated wavevectors could be missed, as could a weak one to a uniform strain.", "The Debye temperature is that of a Debye spectrum with the same mean frequency, and can lie far from the usual one, which rests on the sound waves.", "The dispersion's lines are in the reciprocal axes of the conventional cell, and run from Γ up to the wave that doubles the primitive cell. A point with * is interpolated, which is least sure for the lowest branches, and can make a real mode imaginary."], "structure": {"cell": {"a": 7.578, "c": 4.257}, "sites": [["La", "3f", 0.4182, 0, 0], ["Cu", "1a", 0, 0, 0], ["Cu", "2d", "1/3", "2/3", 0.5], ["In", "3g", 0.7598, 0, 0.5]], "relaxed_in": "r²SCAN", "starting_structure": "a calculated one from the Open Quantum Materials Database"}, "values": {"has_imaginary_modes": false, "highest_frequency_cm-1": 175, "optical_frequencies_at_gamma_cm-1": [77, 77, 77, 78, 78, 85, 99, 101, 101, 102, 102, 105, 115, 115, 116, 116, 119, 127, 127, 134, 134, 138, 138, 164], "frequencies_at_zone_boundary_cm-1": {"M": [46, 48, 49, 58, 70, 74, 79, 85, 87, 91, 92, 101, 105, 106, 107, 109, 110, 113, 118, 119, 123, 124, 129, 132, 142, 144, 164], "L": [58, 63, 64, 68, 71, 75, 76, 87, 88, 91, 97, 99, 100, 110, 110, 114, 116, 116, 124, 126, 128, 132, 133, 138, 141, 144, 175], "A": [66, 70, 70, 71, 71, 79, 79, 90, 90, 92, 100, 100, 100, 100, 108, 108, 113, 116, 116, 122, 124, 129, 137, 137, 146, 146, 175]}, "dispersion_cm-1": {"(ζ, 0, 0)": {"ζ = 0": [0, 0, 0, 77, 77, 77, 78, 78, 85, 99, 101, 101, 102, 102, 105, 115, 115, 116, 116, 119, 127, 127, 133, 133, 138, 138, 164], "ζ = 1/4*": [24, 28, 45, 64, 71, 75, 76, 83, 87, 94, 100, 103, 104, 106, 108, 111, 113, 114, 118, 119, 122, 124, 133, 134, 138, 142, 164], "ζ = 1/2": [46, 48, 49, 58, 70, 74, 79, 85, 87, 91, 92, 101, 105, 106, 107, 109, 110, 113, 118, 119, 123, 124, 129, 132, 142, 144, 164]}, "(ζ, ζ, 0)": {"ζ = 0": [0, 0, 0, 77, 77, 77, 78, 78, 85, 99, 101, 101, 102, 102, 105, 115, 115, 116, 116, 119, 127, 127, 133, 133, 138, 138, 164], "ζ = 1/3*": [50, 56, 56, 57, 61, 61, 88, 88, 92, 94, 94, 98, 100, 106, 106, 107, 107, 114, 115, 115, 124, 124, 128, 141, 141, 141, 163], "ζ = 1/2": [46, 48, 49, 58, 70, 74, 79, 85, 87, 91, 92, 101, 105, 106, 107, 109, 110, 113, 118, 119, 123, 124, 129, 132, 142, 144, 164]}, "(0, 0, ζ)": {"ζ = 0": [0, 0, 0, 77, 77, 77, 78, 78, 85, 99, 101, 101, 102, 102, 105, 115, 115, 116, 116, 119, 127, 127, 133, 133, 138, 138, 164], "ζ = 1/4": [44, 44, 67, 74, 74, 74, 75, 75, 88, 93, 93, 99, 103, 104, 104, 111, 111, 119, 121, 121, 130, 130, 134, 135, 139, 139, 169], "ζ = 1/2": [66, 70, 70, 71, 71, 79, 79, 90, 90, 92, 100, 100, 100, 100, 108, 108, 113, 116, 116, 122, 124, 129, 137, 137, 146, 146, 175]}}, "density_of_states": {"bin_width_cm-1": 10, "percent_of_modes": [0, 0, 1, 1, 2, 4, 7, 10, 8, 10, 14, 13, 12, 11, 4, 0, 2, 2]}, "mean_frequency_cm-1": 103, "mean_frequency_by_element_cm-1": {"La": 93, "Cu": 111, "In": 104}, "debye_temperature_of_the_mean_frequency_K": 197, "widest_gap_cm-1": 17, "branch_groups": [{"branches": 26, "range_cm-1": [0, 146], "kinetic_energy_percent": {"La": 35, "In": 33, "Cu": 32}}, {"branches": 1, "range_cm-1": [163, 175], "kinetic_energy_percent": {"Cu": 65, "In": 32}}], "zero_point_energy_meV_per_atom": 19.1, "vibrational_free_energy_meV_per_atom": {"50 K": 18, "100 K": 11, "200 K": -17, "298 K": -57, "600 K": -225, "1000 K": -507}, "vibrational_entropy_J_per_K_mol_atoms": {"50 K": 6.8, "100 K": 18.8, "200 K": 34.4, "298 K": 44.0, "600 K": 61.2, "1000 K": 73.9}, "isochoric_heat_capacity_J_per_K_mol_atoms": {"50 K": 12.9, "100 K": 20.7, "200 K": 23.8, "298 K": 24.4, "600 K": 24.8, "1000 K": 24.9}, "isochoric_specific_heat_at_298_K_J_per_g_K": 0.231, "mean_on_site_force_constant_N_per_m": {"La": 79, "Cu": 49, "In": 79}, "rms_displacement_along_one_axis_at_298_K_Å": {"La": 0.098, "Cu": 0.113, "In": 0.096}, "rms_displacement_along_one_axis_at_0_K_Å": {"La": 0.039, "Cu": 0.051, "In": 0.04}, "rms_displacement_by_axis_at_298_K_Å": {"La": {"c": 0.1, "perpendicular to c": 0.097}, "Cu": {"c": 0.113, "perpendicular to c": 0.114}, "In": {"c": 0.098, "perpendicular to c": 0.095}}}, "ground_state": {"method": "r²SCAN", "program": "dft", "energy_above_hull_meV_per_atom": 2, "magnetic_order": "none"}, "notes_on_the_results": {"notes": ["The zone's boundary is listed only where a wave doubles the cell. The softest mode there has 56% of its kinetic energy on La, 23% on Cu and 21% on In, and moves the atoms mostly perpendicular to c."]}, "run_times": {"this_property": ["r²SCAN single point (9 atoms, 576 k-points): 34 s on 4 vCPUs (AMD EPYC).", "r²SCAN single point, 39 runs: from 35 s (9 atoms, 576 k-points) to 4.9 min (36 atoms, 144 k-points) on 16 vCPUs, summing to 84 min.", "phonopy, phonon spectrum and thermal properties from given force constants (9 atoms): 2 s on 4 vCPUs (AMD EPYC).", "phonopy, phonon density of states from given force constants (9 atoms): 1 s on 4 vCPUs (AMD EPYC).", "phonopy, phonon dispersion from given force constants (9 atoms): 2 s on 4 vCPUs (AMD EPYC).", "Together these used 22 vCPU-hours."]}}